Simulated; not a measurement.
{"formula": "CrPt8", "space_group": "I4/mmm", "property": "relaxed structure and formation energy", "method": {"name": "r²SCAN", "program": "dft", "known_error": "On magnetic metals in our tests, it missed measured formation enthalpies by 0.08 eV per atom and volumes by 2% on average. Its competing phases and elements may have used any of our builds. Put on one zero, their energies agreed within 0.13 meV per atom in nine of ten, but about one magnetic run in fifty ended in another state."}, "notes": ["A learned potential took the relaxation's first steps, and DFT finished it. No distortion of lower symmetry was looked for, except any that an order of spins or orbitals brings, so the crystal may be unstable against one.", "The values with spin–orbit coupling rest on a further run, with no atom moved and the spins started along c. All the others leave it out.", "The hull is built from a list of measured and predicted phases of these elements, in the same method. Most of those were relaxed by a learned potential and then loosely by DFT, which in a few left the potential's cell as it was.", "In our tests the cohesive energies of 22 transition metals missed by 0.4 eV per atom on average, and a compound carries its elements' errors in proportion.", "The states at the Fermi level are averaged over about 0.1 eV.", "A label such as Pt1 counts that element's sites, in the structure's order.", "The formation energy is relative to antiferromagnetic bcc Cr and fcc Pt.", "Our list of phases has no other structure of this formula, so none was compared.", "r²SCAN puts the magnetic metals Cr, Fe and Co too low in energy beside many of their compounds, so one that has been made can seem unstable, most of all where that element is among its competing phases. In our tests, the formation energies of CoSb, Co₂P, Zr₂Co, HfCo₂, FeGe, FeSi and Cr₃Si lay about 0.1 to 0.2 eV per atom above measured ones, but those of Pt's alloys with Cr or Fe (CrPt₃, FePt, FePt₃ and Fe₃Pt) lay about as far below.", "r²SCAN can give a metal moments that are too large, or that the real one lacks, and can choose the wrong order."], "values": {"formation_energy_eV_per_atom": -0.169, "energy_above_hull_meV_per_atom": 0, "cohesive_energy_eV_per_atom": 5.61, "band_gap_eV": 0.0, "states_at_fermi_level_per_eV_per_atom": 1.48, "unenhanced_sommerfeld_coefficient_mJ_per_K2_per_mol_of_atoms": 3.49, "density_g_per_cm3": 19.77, "volume_Å3_per_atom": 15.05, "magnetic_order": "ferromagnetic", "kind_of_order_is_decided_in_this_method": true, "net_moment_μB_per_formula_unit": 2.28, "formation_energy_with_spin_orbit_eV_per_atom": -0.162, "band_gap_with_spin_orbit_eV": 0.0, "states_at_fermi_level_with_spin_orbit_per_eV_per_atom": 1.44, "dimensions_of_bonding": 3, "is_polar": false, "nearest_neighbours_Å": {"Pt–Pt": 2.71, "Cr–Pt": 2.74}, "neighbours": {"Cr": "12 Pt at 2.74 Å [cuboctahedron]", "Pt1": "10 Pt at 2.71 to 2.83 Å and 2 Cr at 2.74 Å [cuboctahedron]", "Pt2": "1 Cr at 2.74 Å and 11 Pt at 2.75 to 2.84 Å [cuboctahedron]"}, "shortest_distances_of_other_pairs_Å": {"Cr–Cr": 3.91}, "lowest_mixture_of_other_formulas": [{"formula": "CrPt5", "space_group": "Cmmm", "share_of_atoms": 0.667, "formation_energy_eV_per_atom": -0.239, "structure_is_from": "Alexandria"}, {"formula": "Pt", "share_of_atoms": 0.333}], "energy_above_that_mixture_meV_per_atom": -10}, "structure": {"cell": {"a": 8.328, "c": 3.906}, "sites": [["Cr", "2a", 0, 0, 0], ["Pt", "8h", 0.3371, 0.3371, 0], ["Pt", "8i", 0.3296, 0, 0]], "relaxed_in": "r²SCAN", "before_relaxation": {"source": "a calculated one, made by putting other elements into a structure from the Materials Project or the Crystallography Open Database and relaxing it with the learned potential PET-OMat", "space_group": "I4/mmm", "cell": {"a": 8.361, "c": 3.917}, "sites": [["Cr", "2a", 0, 0, 0], ["Pt", "8h", 0.3383, 0.3383, 0], ["Pt", "8i", 0.3282, 0, 0]]}}, "notes_on_the_results": {"notes": ["The relaxed crystal is itself among the listed phases, one built by analogy with a form of VPt₈."]}, "run_times": {"relaxation_and_ground_state": ["The learned potential PET-OMat, first guess at the structure, which DFT may not use (9 atoms): 9 s on 4 vCPUs (AMD EPYC).", "r²SCAN single point, 5 runs (9 atoms): from 10 s (320 k-points, light settings) to 37 s (648 k-points, spin-polarised) on 4 vCPUs (AMD EPYC), summing to 99 s.", "r²SCAN single point, 5 runs (spin-polarised): from 14 s (18 atoms, 160 k-points, light settings) to 45 s (18 atoms, 324 k-points) on 16 vCPUs (AMD EPYC), summing to 2.3 min.", "r²SCAN relaxation, 3 runs (spin-polarised): from 14 s (9 atoms, 320 k-points, 5 steps) to 36 s (18 atoms, 144 k-points, 5 steps) on 16 vCPUs (AMD EPYC), summing to 64 s.", "r²SCAN relaxation (18 atoms, 144 k-points, spin-polarised, 5 steps): 8.8 min on 16 vCPUs (AMD EPYC).", "r²SCAN single point (18 atoms, 324 k-points, spin-polarised): 3.4 min on 32 vCPUs (AMD EPYC).", "r²SCAN single point with band energies (9 atoms, 648 k-points, bands at 159 k-points, spin-polarised): 19 s on 16 vCPUs (AMD EPYC).", "r²SCAN single point with density of states (9 atoms, 192 k-points, 1,536-point k-mesh for the density of states, spin-polarised): 9 s on 16 vCPUs (AMD EPYC).", "r²SCAN+SOC single point with density of states (9 atoms, 192 k-points, 1,536-point k-mesh for the density of states): 41 s on 16 vCPUs (AMD EPYC).", "Together these used 5.5 vCPU-hours."]}}